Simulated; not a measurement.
{"formula": "NbC", "space_group": "Fm-3m", "property": "the optical frequencies, with the atoms that move in each", "method": {"name": "lattice dynamics at Γ, starting from the crystal as relaxed in PBEsol", "program": "our DFT code", "run_in": "PBEsol", "as_run": ["Our DFT code calculated the vibrations at Γ by perturbation theory in PBEsol, for the relaxed crystal."], "in_general": "The harmonic frequencies at the zone centre of the primitive cell are calculated in the ground state's own method and magnetic order, for a metal or an insulator. They leave out the longitudinal shift, anharmonicity and the rest of the zone, so they can't show that a crystal is stable. Against 15 or more crystals' measurements, r²SCAN's and HSE06's highest frequency was typically 2 or 3% off, more if soft. Our DFT code gives the force constants, or VASP the forces on displaced atoms, from which our own scripts take them. The scripts impose the crystal's symmetry and the acoustic sum rule, and find the modes."}, "notes": ["Our DFT code calculated the vibrations at Γ by perturbation theory in PBEsol, for the relaxed crystal."], "values": {"lowest_optical_vibration_at_Γ_in_cm⁻¹": 541, "highest_vibration_at_Γ_without_the_longitudinal_shift_in_cm⁻¹": 541}, "structure": {"cell": {"a": 4.45}, "sites": [["Nb", "4a", 0, 0, 0], ["C", "4b", 0.5, 0.5, 0.5]], "relaxed_in": "PBEsol", "starting_structure": "a measured one from the Crystallography Open Database"}, "notes_on_the_results": {"notes": ["Optical vibrations at Γ in cm⁻¹: 541 (×3). Its kinetic energy is 89% C and 11% Nb.", "Each element's frequency in cm⁻¹, if one of its atoms moved in every primitive cell, all in step, with the other atoms held, as a root mean square over sites and directions: Nb 183 and C 509. That leaves out the forces between an atom and its own copies, the nearest 3.1 Å away, so an atom that moved alone could be far faster. The root mean square of all the frequencies at Γ, with the three acoustic ones as zero, is 383 cm⁻¹."]}, "run_times": {"this_calculation": ["Our DFT code, PBEsol DFPT Γ-point phonons with their ground state (2 atoms, 21×21×21 k-mesh): 45 s on 4 vCPUs (Intel Xeon)."]}}